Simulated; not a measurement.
{"formula": "Ba3SrCa2W2O12", "space_group": "P1", "property": "Seebeck coefficient against doping and temperature", "of": {"carriers": "holes"}, "method": {"name": "Boltzmann equation at a constant relaxation time, on r²SCAN's bands with spin–orbit coupling", "program": "The DFT code and BoltzTraP2 26.3.1", "known_error": "In our only tests with gaps over 1 eV in r²SCAN, on three oxides and TiCoSb, whose gaps reach 2.2 eV, it fell short of all 14 measured coefficients, typically by a third. Our checks add no k-points between the lines that a note describes, so a value can occasionally be off by several times what they show, above all where many bands cross near an edge, as in a supercell."}, "notes": ["Each mass is that of one parabolic band with as many holes and the same conductivity or Seebeck coefficient.", "The values without an axis are for grains of all orientations side by side. In so low a symmetry the axes are the conductivity's principal ones, which are found anew at each doping and temperature.", "While one sign of carrier conducts, the coefficient depends on how the relaxation time changes with energy, and not on its length. The second set of values has scattering in proportion to the density of states, which in doped crystals missed measurements by more, nearly always falling short, and sometimes had the wrong sign.", "Doping only moves the Fermi level in the static crystal's bands, which is crude at 10²¹ per cm³. Phonon drag and polarons are left out, and whether the crystal can be so doped or so heated isn't calculated.", "The remaining notes are on the crystal's structure and ground state.", "In a wide-gap oxide of Ti, V, Nb, Ta, Mo or W, the gap in r²SCAN is typically 0 to 15% below the measured edge of absorption, by our tests."], "caution": "Some of these results are doubtful; see the notes after them.", "values": {"net_doping_per_cm3": [1e+18, 1e+19, 1e+20, 1e+21], "seebeck_coefficient_microvolt_per_K": {"300 K": [772, 574, 375, 179], "600 K": [833, 635, 436, 239], "900 K": [873, 675, 476, 279]}, "seebeck_coefficient_with_scattering_by_density_of_states_microvolt_per_K": {"300 K": [736, 537, 340, 147], "600 K": [809, 611, 413, 217], "900 K": [857, 659, 461, 265]}, "seebeck_coefficient_by_axis_microvolt_per_K": {"best conducting": {"300 K": [774, 575, 377, 179], "600 K": [831, 633, 434, 236], "900 K": [869, 671, 472, 275]}, "second": {"300 K": [773, 575, 376, 180], "600 K": [832, 634, 435, 237], "900 K": [871, 672, 474, 276]}, "third": {"300 K": [768, 570, 372, 178], "600 K": [838, 640, 442, 245], "900 K": [882, 684, 485, 288]}}, "conductivity_over_relaxation_time_1e18_per_ohm_m_s": {"300 K": [0.0062, 0.062, 0.61, 5.7], "600 K": [0.0043, 0.043, 0.43, 4.1], "900 K": [0.0034, 0.034, 0.34, 3.2]}, "conductivity_over_relaxation_time_by_axis_1e18_per_ohm_m_s": {"best conducting": {"300 K": [0.0071, 0.071, 0.71, 6.7], "600 K": [0.005, 0.05, 0.49, 4.7], "900 K": [0.0038, 0.038, 0.38, 3.7]}, "second": {"300 K": [0.0067, 0.067, 0.66, 6.2], "600 K": [0.0047, 0.047, 0.46, 4.4], "900 K": [0.0036, 0.036, 0.36, 3.5]}, "third": {"300 K": [0.0047, 0.047, 0.47, 4.3], "600 K": [0.0033, 0.033, 0.33, 3.1], "900 K": [0.0027, 0.027, 0.27, 2.6]}}, "fermi_level_below_the_valence_band_top_eV": {"300 K": [-0.17, -0.11, -0.05, 0.01], "600 K": [-0.4, -0.28, -0.16, -0.04], "900 K": [-0.65, -0.47, -0.29, -0.11]}, "conductivity_mass_in_electron_masses": {"300 K": [4.6, 4.6, 4.6, 4.9], "600 K": [6.5, 6.5, 6.6, 6.9], "900 K": [8.3, 8.3, 8.4, 8.7]}, "seebeck_mass_in_electron_masses": {"300 K": [8.7, 8.6, 8.6, 8.0], "600 K": [6.9, 6.9, 6.9, 6.7], "900 K": [6.3, 6.3, 6.3, 6.2]}, "highest_power_factor_over_relaxation_time_1e10_W_per_m_K2_s": {"300 K": 18, "600 K": 23, "900 K": 25}, "doping_at_that_power_factor_per_cm3": {"300 K": 1e+21, "600 K": 1e+21, "900 K": 1e+21}, "seebeck_coefficient_at_that_power_factor_microvolt_per_K": {"300 K": 182, "600 K": 239, "900 K": 279}, "gap_of_these_bands_eV": 3.39}, "structure": {"cell": {"a": 5.899, "b": 5.933, "c": 10.186, "alpha": 73.31, "beta": 73.38, "gamma": 60.28}, "sites": [["Ba", "1a", 0, 0, 0], ["Ba", "1a", 0.2483, 0.2528, 0.2497], ["Ba", "1a", 0.5037, 0.498, 0.4997], ["Sr", "1a", 0.7371, 0.7574, 0.7556], ["Ca", "1a", 0.3742, 0.3765, 0.8724], ["Ca", "1a", 0.8753, 0.8751, 0.3777], ["W", "1a", 0.1252, 0.1252, 0.6278], ["W", "1a", 0.6261, 0.6258, 0.123], ["O", "1a", -0.0036, 0.455, 0.501], ["O", "1a", 0.0731, 0.9653, 0.5067], ["O", "1a", 0.1542, 0.3104, 0.745], ["O", "1a", 0.2762, 0.7945, 0.7516], ["O", "1a", 0.2724, 0.7233, 0.2272], ["O", "1a", 0.4852, 0.0343, 0.5312], ["O", "1a", 0.5022, 0.956, -0.0042], ["O", "1a", 0.5616, 0.4726, 1.0036], ["O", "1a", 0.6925, 0.7811, 0.2413], ["O", "1a", 0.7498, 0.2914, 0.2473], ["O", "1a", 0.7749, 0.1886, 0.7291], ["O", "1a", 0.9816, 0.5292, 0.0221]], "relaxed_in": "r²SCAN", "starting_structure": "a calculated one from the Materials Project"}, "ground_state": {"method": "r²SCAN", "program": "dft", "energy_above_hull_meV_per_atom": 8, "magnetic_order": "none"}, "notes_on_the_results": {"notes": ["The bands have a gap of 3.39 eV, against a gap of 3.41 eV without spin–orbit coupling.", "Within 0.3 eV of their top, the valence bands have maxima at the zone-boundary point k = (0, 0.5, 0.5) (one valley), at the zone-boundary point k = (0.5, 0, 0.5) (one valley), at the zone-boundary point k = (0.5, 0.5, 0) (one valley, 0.01 eV lower), at the zone-boundary point k = (0, 0.5, 0) (one valley, 0.08 eV lower) and further off at other points. Here k is in the reciprocal axes of the conventional cell. Valleys with a barrier of under 15 meV between them count as one. Where two bands cross, the interpolation can make the crossing look like a valley.", "The sums count the calculated bands' states within 1.2 eV of the band edges, with BoltzTraP2's limit on the Fermi function's argument (fd._FD_XMAX) set to 60. For the second set, our script finds the mean squared velocity at each energy in bins of 0.005 meV, on up to eight randomly shifted k-meshes.", "BoltzTraP2 interpolated the bands from 1,876 k-points that symmetry leaves distinct, and misses further points near the edges by about 1 meV. The crystal's lattice planes lie up to 9.6 Å apart, so each k-point near a band edge was put on a line of 16 across the zone, at right angles to those planes. As a check, the sums were repeated with lines of half as many, and with a Fourier series that is smoother from one line to the next, each time with other random shifts. That changes the given tables of Seebeck coefficients and conductivities by 2% or less, with a coefficient's size taken as at least 86 μV/K and at most 500.", "The highest power factor is sought among the dopings of 10¹⁷ to 10²¹ per cm³ that give the coefficient the carriers' own sign, and leave the Fermi level within 0.5 eV of the gap. At 600 and 900 K it is still rising at one of those limits."]}, "run_times": {"this_property": ["r²SCAN+SOC single point with band energies, 2 runs (20 atoms, 32 k-points): 2.0 min (bands at 82 k-points) and 2.4 min (bands at 234 k-points) on 16 vCPUs.", "r²SCAN+SOC single point with band energies, 7 runs (20 atoms, 32 k-points): from 3.5 min to 7.5 min (both of those: bands at 227 k-points) on 16 vCPUs (Intel Xeon), summing to 43 min.", "BoltzTraP2, band interpolation and Boltzmann transport, 3 runs (20 atoms, 44 bands): from 2.1 min (940 irreducible k-points) to 3.2 min (1,876 irreducible k-points) on 4 vCPUs (AMD EPYC), summing to 8.4 min.", "BoltzTraP2, band interpolation and search for valleys (20 atoms, 44 bands, 292 irreducible k-points): 4 s on 4 vCPUs (AMD EPYC).", "Together these used 13 vCPU-hours."]}}